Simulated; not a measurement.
{"series": "The hop of an interstitial F in crystals with a gap, at the charge +1", "what_changes": "the host", "about": "These values are gathered from the members' own records, and the series may have further members that aren't given here. A pair of members is compared in the methods that have both. The methods disagree on it if two put it in opposite orders, each by more than any stated margin, and it's otherwise too close to tell if one is within that margin. Signs are counted likewise. A percentage is null where the mean size is within the margin. Agreement between methods doesn't show that they're right.", "quantities": [{"quantity": "the migration volume, in Å³", "methods_and_checks": ["Plane-wave PAW DFT, from supercells' stresses, with each method on its own lattice. This kind missed its check against measurements. The main methods missed five measured migration volumes, all small, by 93% of their mean size on average. Only one was in a host with a gap, germanium, where r²SCAN has the right sign but over twice the size. No saddle's anisotropy was checked. A migration volume can depend on the supercell's size, mostly in oxides and Ge. In r²SCAN a larger supercell changed 13 of 77 migration volumes by over 10% and 0.5 Å³, with a median of 19% among those. Ten of them were among the 32 in oxides, and two among the five in Ge."], "members": [{"member": "anatase TiO2", "note": "In its lowest form the added F has taken a site of O, and the lattice nearby has made room for the O that it ousted."}, {"member": "diamond", "note": "By the search, a change of spin on the way could lower the barrier.", "r²SCAN": 1.6, "HSE06": 1.6}, {"member": "quartz-type GeO2", "note": "In its lowest form the added F has taken a site of O, and the lattice nearby has made room for the O that it ousted."}, {"member": "rhombohedral LaAlO3", "note": "In its lowest form the added F has taken a site of O, and the atom between the sites is the O that it ousted."}, {"member": "rock-salt MgO", "note": "In its lowest form the added F has taken a site of O, and the lattice nearby has made room for the O that it ousted."}, {"member": "rutile GeO2", "note": "The atom that moves most is O. In its lowest form the added F has taken a site of O, and the atom between the sites is the O that it ousted."}, {"member": "rutile SnO2", "note": "The atom that moves most is O. In its lowest form the added F has taken a site of O, and the lattice nearby has made room for the O that it ousted."}, {"member": "wurtzite BeO", "note": "In its lowest form the added F has taken a site of O, and the lattice nearby has made room for the O that it ousted."}, {"member": "zinc-blende BN", "r²SCAN": 2.4, "HSE06": 2.6}, {"member": "zircon-type HfSiO4", "note": "The atom that moves most is O. In its lowest form the added F has taken a site of O, and the lattice nearby has made room for the O that it ousted."}, {"member": "zircon-type ZrSiO4", "note": "In its lowest form the added F has taken a site of O, and the lattice nearby has made room for the O that it ousted."}, {"member": "α-Al2O3", "note": "In its lowest form the added F has taken a site of O, and the lattice nearby has made room for the O that it ousted."}]}]}